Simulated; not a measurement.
{"formula": "Ba2CdUS6", "space_group": "C2/m", "property": "spin–orbit splittings at the band edges", "method": {"name": "r²SCAN with spin–orbit coupling", "program": "dft", "known_error": "In our tests on 11 semiconductors with no atom heavier than tellurium, r²SCAN's split-off energies were typically 5% under the measured ones (in Carrier and Wei, arXiv:cond-mat/0403409), while its gaps are usually too narrow, and its spin splittings have had only one test against measurement (Sakano et al., arXiv:1205.3005)."}, "notes": ["The bands, and so the gap, were made self-consistent with spin–orbit coupling, with no atom moved.", "The crystal has an inversion, which with time reversal keeps every level twofold, so no band's spins are split.", "Coordinates of k are in the reciprocal axes of the conventional cell.", "The remaining notes are on the crystal's structure and ground state.", "With spin–orbit coupling a gap in r²SCAN+rVV10 is usually too narrow, so it needn't be nearer the real one than the gap without."], "caution": "The crystal's structure or ground state is in some doubt; see the notes after the results.", "structure": {"cell": {"a": 12.416, "b": 7.07, "c": 7.351, "beta": 126.12}, "sites": [["Ba", "4i", 0.2537, 0, 0.7465], ["Cd", "2a", 0, 0, 0], ["U", "2d", 0, 0.5, 0.5], ["S", "4i", 0.2552, 0, 0.1733], ["S", "8j", 0.0447, 0.2524, 0.3035]], "relaxed_in": "r²SCAN+rVV10", "starting_structure": "a calculated one from the Alexandria database"}, "values": {"r²SCAN_gap_without_the_coupling_eV": 1.06, "r²SCAN_gap_with_the_coupling_eV": 0.89, "valence_top_at": "zone-boundary point k = (1, 0, 0)", "conduction_bottom_at": "zone-boundary point k = (1, 0, 0)", "valence_spin_splitting_meV": 0, "valence_spin_splitting_coefficient_α_eV_Å": 0, "conduction_spin_splitting_meV": 0, "conduction_spin_splitting_coefficient_α_eV_Å": 0}, "ground_state": {"method": "r²SCAN+rVV10", "program": "dft", "energy_above_hull_meV_per_atom": 17, "magnetic_order": "none"}, "notes_on_the_results": {"notes": ["Without the coupling, neither edge is a threefold level that lies clear of the other bands, so no split-off energy is given.", "The remaining notes are on the crystal's structure and ground state.", "At its size, the gap in r²SCAN+rVV10 is typically 20 to 40% too narrow, by our tests, and can be under half the real one."]}, "run_times": {"this_property": ["r²SCAN single point, 2 runs (10 atoms): 12 s (45 k-points) and 25 s (144 k-points) on 4 vCPUs (Intel Xeon).", "r²SCAN single point with band energies (10 atoms, 45 k-points, bands at 78 k-points): 8 s on 16 vCPUs (Intel Xeon).", "r²SCAN single point with band energies (10 atoms, 45 k-points, bands at 20 k-points): 15 s on 4 vCPUs (Intel Xeon).", "r²SCAN+SOC single point with band energies (10 atoms, 45 k-points, with a search for the band edges over many further k-points): 55 s on 16 vCPUs (Intel Xeon).", "Together these used 20 vCPU-minutes."]}}